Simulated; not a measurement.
{"formula": "EuZnSn", "space_group": "Pnma", "property": "Bader charges", "method": {"name": "r²SCAN, with Bader's analysis of the density", "program": "our DFT code", "known_error": "In our tests on over 100 crystals, our DFT code's and VASP's mean charges of an element differed by 0.01 e in the median, and by about 0.3 e at most, in perchlorates, where our DFT code's match a calculation with all the electrons."}, "notes": ["A Bader charge is not an oxidation state: in a salt it's usually smaller, and in an alloy it also counts how the atoms share the space.", "Our own script averages the atoms' charges, and gives any maximum of the density on a bond between two like atoms of a non-metal or metalloid to those atoms.", "Electrons between the atoms, as in an electride, count as an atom's unless the density has a maximum there.", "The values leave out spin–orbit coupling.", "The remaining notes are on the crystal's structure and ground state.", "A real form can lie above another if it is made at high pressure or temperature. DFT can also misrank two forms, as r²SCAN puts rutile above anatase, and hcp Co above bcc.", "r²SCAN puts Eu's filled 4f levels too high, which narrows the gap of a compound of divalent Eu or closes it, and its volume can be 5% too small.", "r²SCAN can choose the wrong magnetic order in a metal."], "caution": "The crystal's structure or ground state is in some doubt; see the notes after the results.", "values": {"mean_charges_e": {"Eu": 1.23, "Zn": -0.21, "Sn": -1.02}, "mean_basin_volumes_Å3": {"Eu": 21.6, "Zn": 19.9, "Sn": 32.9}}, "structure": {"cell": {"a": 7.793, "b": 4.737, "c": 8.072}, "sites": [["Eu", "4c", 0.0031, 0.25, 0.2136], ["Zn", "4c", 0.3203, 0.25, 0.9168], ["Sn", "4c", 0.2113, 0.25, 0.5904]], "relaxed_in": "r²SCAN", "starting_structure": "a calculated one from the Materials Project"}, "ground_state": {"method": "r²SCAN", "program": "our DFT code", "energy_above_hull_meV_per_atom": 8, "magnetic_order": "ferromagnetic"}, "notes_on_the_results": {"notes": ["The remaining notes are on the crystal's structure and ground state.", "The crystal lies 8 meV per atom above another structure of this formula, one built by analogy with a form of CaZnSn, in space group P6_3mc.", "Spin–orbit coupling takes the ground state's density of states at the Fermi level from 0.30 to 0.48 per eV per atom."]}, "run_times": {"this_property": ["Our DFT code, r²SCAN single point with Bader charges (12 atoms, 384 k-points, spin-polarised): 97 s on 16 vCPUs (AMD EPYC)."]}}